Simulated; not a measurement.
{"material": "monolayer MoS₂ on Ca₂N", "family": "contacts to monolayer semiconductors", "design": {"channel": "MoS2", "contact": "Ca2N", "face": null}, "system": "monolayer MoS₂ on Ca₂N", "channel": "MoS₂", "contact": "Ca₂N", "contact_structure": "rhombohedral", "contact_face": "(0001)", "method": "One unstrained sheet on a slab of the contact, relaxed in r²SCAN+rVV10 by our DFT code, with 0.1 eV of Gaussian smearing, from a structure that the learned potential PET-MAD had chosen and relaxed. The free sheet's HSE06 band edges, with spin–orbit shifts from r²SCAN in VASP, are placed by the electrostatic potential at the sheet's innermost atoms. The values are the cells' weighted mean.", "check_against_measurements": {"summary": "Against published spectra of 18 monolayers on clean conductors (such as those of Bruix et al.), hole barriers were 0.20 eV off (root mean square, and 0.64 at worst), and the change from one channel to another 0.13 eV off, while three monolayer transistors' electron barriers (Xing et al. and Liu et al.) were 0.16 to 0.63 eV under the calculated ones. The change from one contact to another is much less sure: in those spectra it was 0.23 eV off, no better than predicting no change (0.20), and in devices, mostly of thicker flakes that were calculated as one sheet, it was 0.34 eV off against 0.42, a gain that rests on one laboratory's series, with only 5 of 14 large calculated changes measured at half their size or more. One more measured contact gave no result, as its relaxation didn't settle. A later comparison, with one spectrum each of MoSSe, WSSe, PtTe₂, phosphorene, arsenene and PbI₂ (such as that of Sakano et al.), was worse: their hole barriers were 0.38 eV off (0.73 for phosphorene), and a change of channel 0.41 eV, against 0.73 for predicting none. Beyond those, only the dichalcogenides of Mo and W, PtSe₂, InSe and GaSe were compared. The other properties, the metallic compounds and most of the other contacts weren't.", "properties": {"electron barrier": {"bar": "missed, with an error of 0.23 eV in a change of contact in spectra, against 0.20 for predicting no change, though it met the bar in devices and, over all the spectra, for a change of channel", "least_change_taken_as_resolved": "0.45 eV"}, "hole barrier": {"bar": "missed, with an error of 0.23 eV in a change of contact in spectra, against 0.20 for predicting no change, though it met the bar in devices and, over all the spectra, for a change of channel", "least_change_taken_as_resolved": "0.45 eV"}}, "failed": {"a barrier's change between two contacts, against spectra": "an error in a change of 0.23 eV, against a bar of 0.40 and 0.20 for predicting no change, though it beat that against devices"}}, "limits": "This is an ideal, clean and static contact to an undoped sheet, unlike a metal that is evaporated straight onto one. The free sheet's edges are moved rigidly, which leaves out the contact's screening of the gap and the mixing of their states. Barriers read from transistors can be far lower. Only pure Fe, Co and Ni have spin, and no charge density wave is looked for, though a contact's free top layer can relax into one. The sheet can shift one thin slab's work function by up to about 0.3 eV.", "caution": "Some of these results are doubtful; see the notes after them.", "definitions": "The electron barrier is the sheet's conduction edge less the Fermi level, and the hole barrier the Fermi level less its valence edge. The spacing is between the two facing planes of atoms. The work of separation parts the two without letting either relax.", "free_sheet": {"structure": "2H", "lattice_A": [3.172, 3.172], "ionisation_energy_eV": 6.305, "electron_affinity_eV": 4.228}, "values": {"electron_barrier_eV": 0.316, "hole_barrier_eV": 1.762, "work_function_of_slab_underside_eV": 3.575, "vacuum_level_change_on_adding_sheet_eV": 1.044, "rigid_work_of_separation_J_per_m2": 1.496, "spacing_between_outer_planes_A": 2.56}, "cells": [{"contact_thickness": "2 layers", "contact_strains": [0.0047, 0.0047], "area_A2": 78.44, "weight": 0.783, "values": {"electron_barrier_eV": 0.243, "hole_barrier_eV": 1.835, "work_function_of_slab_underside_eV": 3.559, "vacuum_level_change_on_adding_sheet_eV": 0.98, "rigid_work_of_separation_J_per_m2": 1.411, "spacing_between_outer_planes_A": 2.57}, "largest_force_eV_per_A": 0.035, "structure_from_learned_potential": {"cell_A": [[9.517, 0.0, 0.0], [-4.758, 8.242, 0.0], [0.0, 0.0, 28.448]], "symbols": ["Mo", "S", "S", "Mo", "S", "S", "Mo", "S", "S", "Mo", "S", "S", "Mo", "S", "S", "Mo", "S", "S", "Mo", "S", "S", "Mo", "S", "S", "Mo", "S", "S", "Ca", "Ca", "Ca", "Ca", "Ca", "Ca", "Ca", "N", "N", "N", "N", "N", "N", "N", "Ca", "Ca", "Ca", "Ca", "Ca", "Ca", "Ca", "Ca", "Ca", "Ca", "Ca", "Ca", "Ca", "Ca", "N", "N", "N", "N", "N", "N", "N", "Ca", "Ca", "Ca", "Ca", "Ca", "Ca", "Ca"], "positions_A": [[8.056, 0.264, 19.888], [8.051, 2.101, 21.437], [8.072, 2.07, 18.296], [6.455, 2.993, 19.846], [6.46, 4.817, 21.436], [6.43, 4.815, 18.279], [4.868, 5.723, 19.882], [4.886, 7.574, 21.447], [4.87, 7.544, 18.35], [11.229, 0.256, 19.853], [11.214, 2.083, 21.431], [11.214, 2.072, 18.256], [9.639, 3.006, 19.846], [9.607, 4.832, 21.436], [9.622, 4.859, 18.284], [8.028, 5.751, 19.845], [8.04, 7.579, 21.43], [8.05, 7.583, 18.262], [14.374, 0.268, 19.855], [14.383, 2.088, 21.431], [14.388, 2.093, 18.259], [12.792, 2.985, 19.849], [12.787, 4.814, 21.445], [12.762, 4.843, 18.34], [11.192, 5.752, 19.884], [11.203, 7.594, 21.448], [11.239, 7.602, 18.355], [-0.042, 0.034, 15.661], [3.372, 1.177, 15.759], [0.658, 3.514, 15.739], [-2.037, 5.897, 15.748], [6.746, 2.368, 15.736], [4.1, 4.72, 15.675], [1.33, 7.029, 15.658], [2.704, 3.14, 14.501], [6.106, 4.318, 14.473], [3.378, 6.672, 14.461], [5.408, 0.778, 14.497], [-0.028, 5.484, 14.473], [-2.746, 7.856, 14.498], [-0.711, 1.974, 14.473], [1.347, 1.582, 13.237], [4.736, 2.736, 13.237], [2.015, 5.084, 13.223], [-0.718, 7.461, 13.237], [-1.383, 3.927, 13.234], [5.435, 6.284, 13.223], [7.441, 0.408, 13.221], [3.399, 6.672, 9.496], [-2.719, 7.849, 9.496], [-0.68, 1.962, 9.496], [6.118, 4.317, 9.496], [5.438, 0.785, 9.496], [2.719, 3.14, 9.496], [0.0, 5.495, 9.496], [1.36, 1.57, 8.195], [4.758, 2.747, 8.195], [2.039, 5.102, 8.195], [-0.68, 7.457, 8.195], [-1.36, 3.925, 8.195], [5.438, 6.28, 8.195], [7.478, 0.392, 8.195], [0.0, 0.0, 7.0], [3.399, 1.177, 7.0], [0.68, 3.532, 7.0], [-2.039, 5.887, 7.0], [6.798, 2.355, 7.0], [4.079, 4.71, 7.0], [1.36, 7.064, 7.0]]}, "structure_after_dft": {"cell_A": [[9.517, 0.0, 0.0], [-4.758, 8.242, 0.0], [0.0, 0.0, 28.448]], "symbols": ["Mo", "S", "S", "Mo", "S", "S", "Mo", "S", "S", "Mo", "S", "S", "Mo", "S", "S", "Mo", "S", "S", "Mo", "S", "S", "Mo", "S", "S", "Mo", "S", "S", "Ca", "Ca", "Ca", "Ca", "Ca", "Ca", "Ca", "N", "N", "N", "N", "N", "N", "N", "Ca", "Ca", "Ca", "Ca", "Ca", "Ca", "Ca", "Ca", "Ca", "Ca", "Ca", "Ca", "Ca", "Ca", "N", "N", "N", "N", "N", "N", "N", "Ca", "Ca", "Ca", "Ca", "Ca", "Ca", "Ca"], "positions_A": [[8.054, 0.285, 19.938], [8.054, 2.115, 21.471], [8.074, 2.077, 18.3], [6.475, 3.01, 19.887], [6.47, 4.811, 21.476], [6.431, 4.81, 18.27], [4.892, 5.707, 19.928], [4.886, 7.567, 21.469], [4.87, 7.544, 18.386], [11.234, 0.247, 19.897], [11.203, 2.083, 21.45], [11.21, 2.068, 18.258], [9.623, 3.022, 19.888], [9.592, 4.831, 21.471], [9.612, 4.861, 18.28], [8.02, 5.731, 19.885], [8.044, 7.566, 21.455], [8.051, 7.582, 18.261], [14.371, 0.269, 19.9], [14.391, 2.1, 21.449], [14.385, 2.099, 18.261], [12.787, 2.986, 19.891], [12.782, 4.819, 21.466], [12.76, 4.841, 18.37], [11.168, 5.744, 19.931], [11.203, 7.596, 21.472], [11.232, 7.604, 18.39], [-0.032, 0.035, 15.697], [3.378, 1.176, 15.79], [0.658, 3.51, 15.761], [-2.027, 5.892, 15.766], [6.75, 2.375, 15.757], [4.107, 4.715, 15.708], [1.331, 7.028, 15.69], [2.712, 3.142, 14.55], [6.114, 4.32, 14.507], [3.386, 6.674, 14.53], [5.416, 0.776, 14.546], [-0.019, 5.483, 14.508], [-2.74, 7.855, 14.545], [-0.707, 1.975, 14.516], [1.354, 1.58, 13.266], [4.741, 2.735, 13.266], [2.024, 5.085, 13.257], [-0.71, 7.462, 13.265], [-1.376, 3.926, 13.257], [5.439, 6.284, 13.257], [7.45, 0.405, 13.257], [3.399, 6.672, 9.476], [-2.719, 7.849, 9.476], [-0.68, 1.962, 9.476], [6.118, 4.317, 9.476], [5.438, 0.785, 9.476], [2.719, 3.14, 9.476], [0.0, 5.495, 9.476], [1.36, 1.57, 8.15], [4.758, 2.747, 8.15], [2.039, 5.102, 8.15], [-0.68, 7.457, 8.15], [-1.36, 3.925, 8.15], [5.438, 6.28, 8.15], [7.478, 0.392, 8.15], [0.0, 0.0, 6.985], [3.399, 1.177, 6.985], [0.68, 3.532, 6.985], [-2.039, 5.887, 6.985], [6.798, 2.355, 6.985], [4.079, 4.71, 6.985], [1.36, 7.064, 6.985]]}}, {"contact_thickness": "2 layers", "contact_strains": [-0.017, -0.017], "area_A2": 139.44, "weight": 0.217, "values": {"electron_barrier_eV": 0.581, "hole_barrier_eV": 1.497, "work_function_of_slab_underside_eV": 3.633, "vacuum_level_change_on_adding_sheet_eV": 1.273, "rigid_work_of_separation_J_per_m2": 1.802, "spacing_between_outer_planes_A": 2.525}, "largest_force_eV_per_A": 0.027, "structure_from_learned_potential": {"cell_A": [[12.689, 0.0, 0.0], [-6.345, 10.989, 0.0], [0.0, 0.0, 28.584]], "symbols": ["Mo", "S", "S", "Mo", "S", "S", "Mo", "S", "S", "Mo", "S", "S", "Mo", "S", "S", "Mo", "S", "S", "Mo", "S", "S", "Mo", "S", "S", "Mo", "S", "S", "Mo", "S", "S", "Mo", "S", "S", "Mo", "S", "S", "Mo", "S", "S", "Mo", "S", "S", "Mo", "S", "S", "Mo", "S", "S", "Ca", "Ca", "Ca", "Ca", "Ca", "Ca", "Ca", "Ca", "Ca", "Ca", "Ca", "Ca", "Ca", "N", "N", "N", "N", "N", "N", "N", "N", "N", "N", "N", "N", "N", "Ca", "Ca", "Ca", "Ca", "Ca", "Ca", "Ca", "Ca", "Ca", "Ca", "Ca", "Ca", "Ca", "Ca", "Ca", "Ca", "Ca", "Ca", "Ca", "Ca", "Ca", "Ca", "Ca", "Ca", "Ca", "Ca", "N", "N", "N", "N", "N", "N", "N", "N", "N", "N", "N", "N", "N", "Ca", "Ca", "Ca", "Ca", "Ca", "Ca", "Ca", "Ca", "Ca", "Ca", "Ca", "Ca", "Ca"], "positions_A": [[10.648, 0.361, 20.029], [10.671, 2.217, 21.573], [10.67, 2.163, 18.47], [9.08, 3.128, 19.987], [9.076, 4.978, 21.52], [9.103, 4.925, 18.374], [7.481, 5.861, 19.921], [7.483, 7.676, 21.51], [7.433, 7.682, 18.349], [5.868, 8.583, 19.968], [5.904, 10.413, 21.565], [5.843, 10.414, 18.455], [13.817, 0.35, 19.958], [13.852, 2.196, 21.524], [13.815, 2.145, 18.377], [12.26, 3.107, 19.965], [12.246, 4.961, 21.51], [12.256, 4.913, 18.362], [10.663, 5.873, 19.918], [10.635, 7.699, 21.496], [10.652, 7.706, 18.311], [9.052, 8.595, 19.908], [9.068, 10.424, 21.504], [9.038, 10.43, 18.352], [16.983, 0.384, 19.922], [16.983, 2.213, 21.498], [17.016, 2.217, 18.331], [15.409, 3.113, 19.907], [15.4, 4.938, 21.492], [15.39, 4.949, 18.318], [13.818, 5.865, 19.92], [13.782, 7.687, 21.524], [13.803, 7.741, 18.388], [12.21, 8.632, 19.932], [12.196, 10.453, 21.531], [12.253, 10.498, 18.391], [20.151, 0.395, 19.999], [20.149, 2.237, 21.555], [20.215, 2.221, 18.432], [18.579, 3.131, 19.932], [18.572, 4.958, 21.499], [18.585, 4.96, 18.34], [16.975, 5.858, 19.919], [16.975, 7.66, 21.541], [16.933, 7.716, 18.406], [15.382, 8.609, 19.989], [15.384, 10.439, 21.584], [15.398, 10.47, 18.491], [-0.007, 0.061, 15.767], [3.387, 0.847, 15.846], [0.915, 3.434, 15.83], [-1.544, 5.924, 15.848], [-3.904, 8.484, 15.862], [6.772, 1.634, 15.783], [4.361, 4.213, 15.869], [1.958, 6.746, 15.831], [-0.499, 9.23, 15.827], [10.16, 2.552, 15.744], [7.74, 5.08, 15.835], [5.4, 7.636, 15.812], [2.925, 10.124, 15.728], [2.881, 2.828, 14.606], [6.298, 3.639, 14.586], [3.903, 6.199, 14.598], [1.45, 8.715, 14.549], [5.321, 0.248, 14.569], [9.7, 4.517, 14.551], [7.308, 7.051, 14.573], [4.878, 9.595, 14.537], [8.737, 1.109, 14.524], [0.448, 5.376, 14.583], [-1.987, 7.883, 14.566], [-4.42, 10.443, 14.565], [-0.541, 2.008, 14.548], [1.44, 1.439, 13.303], [4.823, 2.248, 13.32], [2.418, 4.798, 13.33], [-0.034, 7.316, 13.306], [-2.477, 9.854, 13.31], [8.231, 3.106, 13.279], [5.829, 5.626, 13.322], [3.411, 8.149, 13.285], [0.921, 10.68, 13.271], [-1.017, 3.982, 13.292], [-3.455, 6.492, 13.308], [6.834, 9.02, 13.293], [10.712, 0.576, 13.25], [4.88, 9.58, 9.534], [-4.392, 10.426, 9.534], [-0.488, 1.972, 9.534], [9.761, 4.508, 9.534], [7.321, 7.044, 9.534], [5.368, 0.282, 9.534], [2.928, 2.818, 9.534], [0.488, 5.354, 9.534], [-1.952, 7.89, 9.534], [8.785, 1.127, 9.534], [6.345, 3.663, 9.534], [3.904, 6.199, 9.534], [1.464, 8.735, 9.534], [1.464, 1.409, 8.227], [4.88, 2.254, 8.227], [2.44, 4.79, 8.227], [0.0, 7.326, 8.227], [-2.44, 9.862, 8.227], [8.297, 3.1, 8.227], [5.856, 5.636, 8.227], [3.416, 8.171, 8.227], [0.976, 10.707, 8.227], [-0.976, 3.945, 8.227], [-3.416, 6.481, 8.227], [6.833, 9.017, 8.227], [10.737, 0.564, 8.227], [0.0, 0.0, 7.0], [3.416, 0.845, 7.0], [0.976, 3.381, 7.0], [-1.464, 5.917, 7.0], [-3.904, 8.453, 7.0], [6.833, 1.691, 7.0], [4.392, 4.227, 7.0], [1.952, 6.763, 7.0], [-0.488, 9.298, 7.0], [10.249, 2.536, 7.0], [7.809, 5.072, 7.0], [5.368, 7.608, 7.0], [2.928, 10.144, 7.0]]}, "structure_after_dft": {"cell_A": [[12.689, 0.0, 0.0], [-6.345, 10.989, 0.0], [0.0, 0.0, 28.584]], "symbols": ["Mo", "S", "S", "Mo", "S", "S", "Mo", "S", "S", "Mo", "S", "S", "Mo", "S", "S", "Mo", "S", "S", "Mo", "S", "S", "Mo", "S", "S", "Mo", "S", "S", "Mo", "S", "S", "Mo", "S", "S", "Mo", "S", "S", "Mo", "S", "S", "Mo", "S", "S", "Mo", "S", "S", "Mo", "S", "S", "Ca", "Ca", "Ca", "Ca", "Ca", "Ca", "Ca", "Ca", "Ca", "Ca", "Ca", "Ca", "Ca", "N", "N", "N", "N", "N", "N", "N", "N", "N", "N", "N", "N", "N", "Ca", "Ca", "Ca", "Ca", "Ca", "Ca", "Ca", "Ca", "Ca", "Ca", "Ca", "Ca", "Ca", "Ca", "Ca", "Ca", "Ca", "Ca", "Ca", "Ca", "Ca", "Ca", "Ca", "Ca", "Ca", "Ca", "N", "N", "N", "N", "N", "N", "N", "N", "N", "N", "N", "N", "N", "Ca", "Ca", "Ca", "Ca", "Ca", "Ca", "Ca", "Ca", "Ca", "Ca", "Ca", "Ca", "Ca"], "positions_A": [[10.653, 0.357, 20.059], [10.696, 2.245, 21.545], [10.675, 2.169, 18.511], [8.996, 3.069, 20.01], [9.112, 4.988, 21.467], [9.129, 4.917, 18.399], [7.497, 5.871, 19.914], [7.496, 7.71, 21.447], [7.448, 7.709, 18.359], [5.752, 8.505, 19.966], [5.939, 10.376, 21.527], [5.859, 10.404, 18.497], [13.826, 0.475, 19.974], [13.867, 2.19, 21.635], [13.82, 2.094, 18.224], [12.386, 3.031, 19.965], [12.219, 4.946, 21.451], [12.235, 4.901, 18.367], [10.674, 6.03, 19.913], [10.642, 7.701, 21.614], [10.662, 7.72, 18.134], [9.197, 8.525, 19.907], [9.063, 10.401, 21.455], [9.032, 10.419, 18.374], [16.991, 0.373, 19.921], [16.985, 2.235, 21.438], [17.021, 2.227, 18.353], [15.286, 3.04, 19.908], [15.415, 4.926, 21.43], [15.395, 4.939, 18.33], [13.806, 5.863, 19.913], [13.765, 7.7, 21.477], [13.795, 7.758, 18.411], [12.089, 8.57, 19.93], [12.216, 10.438, 21.487], [12.275, 10.492, 18.403], [20.159, 0.509, 20.009], [20.149, 2.25, 21.65], [20.25, 2.236, 18.326], [18.692, 3.084, 19.936], [18.569, 4.96, 21.445], [18.587, 4.96, 18.35], [16.981, 5.976, 19.917], [16.965, 7.645, 21.634], [16.885, 7.727, 18.273], [15.474, 8.558, 20.005], [15.361, 10.431, 21.566], [15.395, 10.467, 18.53], [0.009, 0.08, 15.817], [3.386, 0.849, 15.888], [0.922, 3.457, 15.833], [-1.528, 5.929, 15.849], [-3.887, 8.476, 15.867], [6.765, 1.624, 15.781], [4.37, 4.218, 15.908], [1.975, 6.749, 15.874], [-0.508, 9.224, 15.845], [10.159, 2.553, 15.793], [7.753, 5.079, 15.876], [5.431, 7.637, 15.813], [2.944, 10.117, 15.778], [2.893, 2.837, 14.636], [6.307, 3.638, 14.623], [3.925, 6.2, 14.627], [1.468, 8.72, 14.609], [5.316, 0.239, 14.596], [9.709, 4.515, 14.6], [7.334, 7.045, 14.592], [4.9, 9.602, 14.586], [8.747, 1.103, 14.574], [0.464, 5.395, 14.602], [-1.975, 7.886, 14.55], [-4.416, 10.447, 14.612], [-0.539, 2.021, 14.592], [1.447, 1.444, 13.344], [4.825, 2.25, 13.35], [2.437, 4.807, 13.355], [-0.011, 7.324, 13.325], [-2.473, 9.861, 13.327], [8.243, 3.104, 13.323], [5.846, 5.62, 13.35], [3.426, 8.154, 13.332], [0.938, 10.671, 13.315], [-1.014, 3.98, 13.324], [-3.443, 6.484, 13.322], [6.847, 9.033, 13.326], [10.722, 0.579, 13.305], [4.88, 9.58, 9.526], [-4.392, 10.426, 9.526], [-0.488, 1.972, 9.526], [9.761, 4.508, 9.526], [7.321, 7.044, 9.526], [5.368, 0.282, 9.526], [2.928, 2.818, 9.526], [0.488, 5.354, 9.526], [-1.952, 7.89, 9.526], [8.785, 1.127, 9.526], [6.345, 3.663, 9.526], [3.904, 6.199, 9.526], [1.464, 8.735, 9.526], [1.464, 1.409, 8.198], [4.88, 2.254, 8.198], [2.44, 4.79, 8.198], [0.0, 7.326, 8.198], [-2.44, 9.862, 8.198], [8.297, 3.1, 8.198], [5.856, 5.636, 8.198], [3.416, 8.171, 8.198], [0.976, 10.707, 8.198], [-0.976, 3.945, 8.198], [-3.416, 6.481, 8.198], [6.833, 9.017, 8.198], [10.737, 0.564, 8.198], [0.0, 0.0, 7.003], [3.416, 0.845, 7.003], [0.976, 3.381, 7.003], [-1.464, 5.917, 7.003], [-3.904, 8.453, 7.003], [6.833, 1.691, 7.003], [4.392, 4.227, 7.003], [1.952, 6.763, 7.003], [-0.488, 9.298, 7.003], [10.249, 2.536, 7.003], [7.809, 5.072, 7.003], [5.368, 7.608, 7.003], [2.928, 10.144, 7.003]]}}], "notes_on_the_results": {"notes": ["in the second cell, the contact's top layer has distorted, by up to 0.10 Å, as in a charge density wave that fits this cell or by the sheet's pull, while the slab's bottom was held flat, so the barriers and the step in the vacuum level include any change that this makes in the contact", "the sheet is chemically bound, by over 1 J/m², so mixed states may lie in its gap, and the barriers only say where the free sheet's edges would lie"]}, "run_times": ["starting structure from the learned potential PET-MAD, 2 runs (69 to 126 atoms): 55 to 73 s each on 16 vCPUs (AMD EPYC).", "r²SCAN+rVV10 relaxation in our DFT code (69 atoms): 260 s on 16 vCPUs (Intel Xeon).", "r²SCAN+rVV10 single point in our DFT code (69 atoms): 212 s on 60 vCPUs (AMD EPYC).", "r²SCAN+rVV10 single points on the whole and its two parts in our DFT code (69 atoms): 176 s on 16 vCPUs (AMD EPYC).", "r²SCAN+rVV10 relaxation in our DFT code (126 atoms): 944 s on 60 vCPUs (AMD EPYC).", "r²SCAN+rVV10 single point in our DFT code (126 atoms): 231 s on 60 vCPUs (AMD EPYC).", "r²SCAN+rVV10 single points on the whole and its two parts in our DFT code (126 atoms): 220 s on 60 vCPUs (AMD EPYC)."]}